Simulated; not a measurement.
{"formula": "Zr2Co6B", "space_group": "Fm-3m", "property": "surface energy and work function", "of": {"face": "(1 0 0)", "terminations": ["Co, with 2 Zr at 0.08 Å beneath it as cut", "Co4B, with Co at 1.80 Å beneath it as cut"]}, "method": {"name": "r²SCAN on a slab", "program": "dft", "known_error": "In our r²SCAN tests on four faces of Fe and Ni, work functions were 0.25 to 1.0 eV too low, and Fe's mean surface energy matched measurement; other magnets' are untested."}, "notes": ["Those differ slightly, which adds to the error of any difference between the runs, and can by itself fail a check.", "The slab was started in the crystal's magnetic order, and no other was tried at the face.", "The surface stress is rough: in our test on one face of a metal, it went from 0.8 to 1.9 N/m with the mesh and the thickness.", "The moments are sizes, for each element's outermost atoms, however deep those lie. Each is within a sphere whose radius is about 0.4 of its atom's shortest bond, so a change in that bond at the face changes the value by that alone.", "The cut breaks 28.3 Co–Co (2.55 to 2.77 Å), 28.3 Zr–Co (2.66 Å) and 3.5 Co–B (1.96 Å) bonds per nm², for the two new faces together.", "The slab's two sides differ, so its energy and stress are their means, and any pair of numbers is in the order of the terminations.", "The slab is bare and stoichiometric. A learned potential (PET-OMat) chose its cut and starting positions, from which r²SCAN relaxed it, with its middle held. A reconstruction may have been missed, and no other thickness was tried.", "The remaining notes are on the crystal's structure and ground state.", "r²SCAN puts the magnetic metals Cr, Fe and Co too low in energy beside many of their compounds, so one that has been made can seem unstable, most of all where that element is among its competing phases.", "r²SCAN can give a metal moments that are too large, or that the real one lacks, and can choose the wrong order."], "structure": {"cell": {"a": 7.522}, "sites": [["Zr", "8c", 0.25, 0.25, 0.25], ["Co", "24e", 0.2607, 0, 0], ["B", "4a", 0, 0, 0]], "relaxed_in": "r²SCAN", "starting_structure": "a calculated one, made by putting other elements into a structure from the Materials Project or the Crystallography Open Database and relaxing it with the learned potential PET-OMat", "slab": {"atoms": 27, "thickness_A": 11.3, "surface_cell": {"a": 5.32, "b": 5.32, "gamma": 90.0}}}, "values": {"mean_surface_energy_J_per_m2": 2.54, "work_function_eV": [4.15, 4.81], "mean_tensile_surface_stress_averaged_over_directions_N_per_m": 2.9, "outer_atoms_move_out_from_slab_middle_A": [{"Co": -0.12}, {"Co": 0.06, "B": 0.03}], "moment_within_spheres_of_topmost_atoms_μB": [{"Co": 0.75}, {"Co": 1.56}], "their_moment_within_spheres_in_the_crystal_μB": [{"Co": 0.71}, {"Co": 0.71}]}, "ground_state": {"method": "r²SCAN", "program": "dft", "energy_above_hull_meV_per_atom": 87, "magnetic_order": "ferromagnetic"}, "notes_on_the_results": {"notes": ["Another cut of this face gives 2.59 J/m², as the mean of its two sides."]}, "run_times": {"this_property": ["The learned potential PET-OMat, first guess at the structure, which DFT may not use (9 atoms): 8 s on 4 vCPUs (AMD EPYC).", "The learned potential PET-OMat, screening and relaxations of candidate slabs, 3 runs (at most 96 atoms): from 36 s (1 face) to 74 s (7 faces) on 16 vCPUs, summing to 2.5 min.", "r²SCAN relaxation in a fixed cell (27 atoms, 49 k-points, spin-polarised, cell with vacuum, 6 steps): 5 s on one H100 GPU.", "r²SCAN relaxation in a fixed cell (27 atoms, 49 k-points, spin-polarised, cell with vacuum, 5 steps): 2.7 min on 4 vCPUs (Intel Xeon 6975P-C).", "r²SCAN single point (27 atoms, 121 k-points, spin-polarised, cell with vacuum): 5.8 min on 4 vCPUs (Intel Xeon Platinum 8488C).", "r²SCAN single point, 3 runs (spin-polarised): from 1.7 min (9 atoms, 2,178 k-points) to 7.7 min (27 atoms, 121 k-points, cell with vacuum) on 4 vCPUs (Intel Xeon), summing to 12 min.", "r²SCAN single point (9 atoms, 2,200 k-points, spin-polarised): 6 s on one H100 GPU.", "r²SCAN relaxation in a fixed cell, 2 runs (spin-polarised, cell with vacuum, 6 steps): 2.5 min (36 atoms, 35 k-points) and 4.3 min (54 atoms, 28 k-points) on 16 vCPUs.", "r²SCAN single point, 3 runs (spin-polarised): from 3.4 min (18 atoms, 1,188 k-points) to 4.1 min (36 atoms, 88 k-points, cell with vacuum) on 16 vCPUs, summing to 11 min.", "Together these used 6.8 vCPU-hours and 11 s of an H100.", "These runs were for 4 cuts of its faces together."]}}